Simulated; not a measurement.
{"formula": "ZnSb2O6", "space_group": "P4_2/mnm", "property": "an insulator's gap by self-consistent GW, with excitons in the screening", "method": {"name": "QSGW with the vertex, starting from the crystal as relaxed in r²SCAN", "program": "VASP 6.6.1; our DFT code", "as_run": ["QSGW with the vertex, by VASP on top of our DFT code's G₀W₀, on the structure that r²SCAN relaxed in our DFT code, without spin–orbit coupling or phonons. Starting from HSE06, the levels and orbitals are iterated in both G and the screening, first plainly and then with the attraction between electrons and holes in the screening."], "by_quantity": ["band gap, least direct gap: QSGW with the vertex"], "in_general": "Quasiparticle self-consistent GW, with a vertex that adds the attraction between electrons and holes to its screening, and so removes most of plain QSGW's excess. A like method missed measured gaps by 0.3 eV on average over 101 crystals (Großmann and colleagues, 2025). Spin–orbit coupling and phonons, which both narrow gaps, are left out. Our DFT code calculates the first step and VASP the further cycles. Our own scripts extrapolate the first step in plane waves and k-points, add the cycles' change, corrected for their coarse mesh, and interpolate onto denser bands.", "caveats": ["The vertex's step is from 8 k-points, with 58 filled bands and 21 empty ones. The numerical error is about ±0.27 eV, its largest part from the vertex's bands and cycles."]}, "notes": ["QSGW with the vertex, by VASP on top of our DFT code's G₀W₀, on the structure that r²SCAN relaxed in our DFT code, without spin–orbit coupling or phonons. Starting from HSE06, the levels and orbitals are iterated in both G and the screening, first plainly and then with the attraction between electrons and holes in the screening.", "The attraction between electrons and holes makes the electrons screen more strongly, and that is what narrows the gap."], "values": {"band_gap_by_QSGW_with_the_vertex_in_eV": 4.15, "least_direct_gap_by_QSGW_with_the_vertex_in_eV": 4.21}, "structure": {"cell": {"a": 4.682, "c": 9.294}, "sites": [["Zn", "2a", 0, 0, 0], ["Sb", "4e", 0, 0, 0.3322], ["O", "4f", 0.3111, 0.3111, 0], ["O", "8j", 0.3007, 0.3007, 0.3267]], "relaxed_in": "r²SCAN", "starting_structure": "a measured one from the Crystallography Open Database"}, "notes_on_the_results": {"notes": ["Band gap by QSGW with the vertex: 4.15 eV, indirect, from a point near k = (0.43, 0, 0) to Γ. The least direct gap is 4.21 eV, at Γ. Here k is in the reciprocal axes of the conventional cell.", "Between the two edge states HSE06 gives a gap of 2.82 eV, one step of GW from it gives 3.71, QSGW gives 4.52 and QSGW with the vertex gives 4.15.", "Spin–orbit coupling changes r²SCAN's gap by under 0.02 eV, which isn't included."], "on_the_method": {"uncertainty_of_the_calculation": {"band gap": "0.27 eV"}}}, "run_times": {"this_calculation": ["Our DFT code, G₀W₀@HSE06 quasiparticle energies with their ground state (18 atoms, 18 k-points, 541 bands, 100 eV screening cutoff): 56 s on 4 vCPUs (AMD EPYC).", "Our DFT code, G₀W₀@HSE06 quasiparticle energies with their ground state (18 atoms, 32 k-points, 541 bands, 100 eV screening cutoff): 55 s on 16 vCPUs (AMD EPYC).", "Our DFT code, G₀W₀@r²SCAN quasiparticle energies with their ground state, 3 runs (18 atoms, 4 k-points): from 17 s (541 bands, 100 eV screening cutoff) to 46 s (1,078 bands, 165 eV screening cutoff) on 4 vCPUs (Intel Xeon), summing to 93 s.", "Our DFT code, G₀W₀@r²SCAN quasiparticle energies with their ground state (18 atoms, 4 k-points, 2,037 bands, 260 eV screening cutoff): 44 s on 16 vCPUs (Intel Xeon).", "Our DFT code, r²SCAN single point with band energies, 2 runs (18 atoms, 75 k-points): 6 s (bands at 2 k-points) and 11 s (bands at 8 k-points) on 4 vCPUs.", "Our DFT code, r²SCAN+SOC single point with band energies (18 atoms, 75 k-points, with a search for the band edges over many further k-points): 13 s on 16 vCPUs (Intel Xeon)."]}}